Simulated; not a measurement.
{"step": "Ru(acac)2(CO)* → Ru(acac)2* + CO*", "abbreviations": {"acac": "acetylacetonate, C5H7O2"}, "face": "Ru(0001)", "about": "Part of a network of reactions for the thermal atomic layer deposition of Ru on itself. The slab was cut from the crystal at rev-vdW-DF2's lattice (a = 2.711, c = 4.276 Å), and is 6.4 Å thick, with its lowest 50% of atoms held. In rev-vdW-DF2's tests of this slab with Cl, CO and an adatom, a finer k-mesh than the energies' moved an energy of adsorption by up to 0.01 eV (0.5%), a wider cell (where the site was the same) by 0.01 eV (0.6%), and more held layers by 0.07 eV (3.3%), where the percentages are of those energies' mean size.", "method": "Plane-wave PAW DFT in our DFT code. rev-vdW-DF2 made the structures and vibrations, from starts that learned potentials proposed, and r²SCAN+rVV10, optB88-vdW and RPBE are single points on those structures. optB88-vdW is close kin to rev-vdW-DF2, so their agreement shows little, and RPBE has no dispersion, so it binds large fragments too weakly. A star marks what is adsorbed. Each fragment is alone in its cell on a clean face, where a film that grows is crowded and rough. Energies are electronic, with no zero-point energy unless they say so. The slab is Ru100, with its lowest 50 atoms held, in a cell of 1.59 nm² by 27.5 Å, with a dipole correction. Its k-mesh is 2×2 shifted for structures and 3×3 shifted for energies, which are extrapolated from a Gaussian smearing of 0.2 eV. Each energy had a search for lower electronic states. rev-vdW-DF2's also tested for a magnet, and the other methods have spin only where it found one. Wavenumbers are with the slab held still, so by the reduced mass the stretch of a bond to one of its atoms is too low, by up to about half where that atom is much the lighter. Reactants and products are each at their lowest found, and apart, from runs that aren't among those timed here. Atoms count as bonded within 1.22 times the sum of their covalent radii plus 0.1 Å, and hollows of different stacking aren't told apart.", "search": "The learned potential PET-MAD began 18 scans and 40 guesses with the bonds half made, and refined the lowest, which it also tried at 24 other places. Another learned potential climbed from 32 copies of the lowest tops. DFT tried 2 of the lowest paths, and a lower one may exist. Moves between sites and conformers are taken to be faster than the step. One calculator jumped between all these structures, which is the likely cause of any warning on its trajectory's energy.", "known_errors": ["Against 15 barriers of small molecules on Ru, Rh, Ir and NiAl, derived from measurements (three are those of functionals that match molecular beams, one of them RPBE), the mean absolute error was 0.41 eV (46% of the mean size) in rev-vdW-DF2, 0.50 (55%) in r²SCAN+rVV10, 0.35 (39%) in optB88-vdW and 0.16 (18%) in RPBE. On average rev-vdW-DF2 put the 7 from the gas 0.56 eV (77%) too low, the 5 splittings on the surface 0.29 eV (31%) too low and the 3 recombinations 0.28 eV (22%) too high. In rev-vdW-DF2, 29 differences between them of over 0.2 eV (0.87 on average) were 58% off, and 86% had the right sign. So rev-vdW-DF2 missed our pass mark (0.2 eV and 25%, with differences under 50% off and 85% right in sign). RPBE met it. Trends between faces are barely tested. No measured case had a halogen, a precursor or a large ligand, or was on Mo or a silicide.", "In all 26 whole reactions that were checked against tabulated enthalpies (of metal halides, carbonyls and RuO₄), all four methods put the way from the gaseous precursor to the film too far uphill, by a mean 1.6 to 1.9 eV a molecule (47% to 57% of the mean size). Their spread doesn't show this error, and how it's shared among the steps is unknown.", "A random 162 steps were searched again on PET-MAD alone, about three times as hard and from another seed. In rev-vdW-DF2 its top was over 0.1 eV lower (about 14% of a typical barrier) in 24, and that much higher in 11. Only 10 of the lower ones were converged saddles that lead to the products, and those were at most 0.5 eV lower.", "As a test of the program alone, VASP made r²SCAN+rVV10 single points on the same structures for 1099 steps of smaller fragments without spin. Its barriers differed from our DFT code's by a mean 0.004 eV (0.6% of their mean size), and by at most 0.03."], "outcome": "The top is a saddle that was converged on DFT's forces, with a negative curvature along its mode. DFT relaxations from its two sides gave the structures before and after it. Those could stop at 0.05 eV/Å, so either may be a shelf and no true minimum.", "top_above_the_reactants_eV": {"rev-vdW-DF2": 0.42, "r²SCAN+rVV10": 0.61, "optB88-vdW": 0.37, "RPBE": 0.17, "range": "0.44 eV, 112% of their mean size (0.24 eV without RPBE)"}, "reaction_energy_eV": {"rev-vdW-DF2": -0.23, "r²SCAN+rVV10": -0.13, "optB88-vdW": -0.18, "RPBE": -0.05, "range": "0.18 eV, 122% of their mean size (0.10 eV without RPBE)", "signs": "agree"}, "rates": {"about": "By transition-state theory, at kT/h over the highest in free energy of the top and the two sides, with no tunnelling, diffusion or count of equivalent paths. Where two fragments meet, a constant is per site, and is to be multiplied by both coverages. The adsorbate's atoms vibrate harmonically on a rigid slab, with imaginary modes and those under 50 cm⁻¹ raised to that, which understates the entropy of what is loosely bound.", "°C": [200, 300, 400], "forward": {"rev-vdW-DF2_zero_point_change_to_the_top_eV": -0.01, "rev-vdW-DF2_prefactor_over_the_top_at_300_°C_per_s": "1.3e+13", "log10_rate_constant_per_s": {"rev-vdW-DF2": [8.7, 9.5, 10.1], "r²SCAN+rVV10": [6.6, 7.8, 8.6], "optB88-vdW": [9.1, 9.9, 10.4], "RPBE": [11.3, 11.7, 11.9], "range": [4.7, 3.9, 3.3], "range_without_RPBE": [2.5, 2.1, 1.8]}}, "backward": {"rev-vdW-DF2_zero_point_change_to_the_top_eV": -0.04, "rev-vdW-DF2_prefactor_over_the_top_at_300_°C_per_s": "2.1e+14", "log10_rate_constant_per_s": {"rev-vdW-DF2": [7.8, 9.1, 9.9], "r²SCAN+rVV10": [6.8, 8.2, 9.2], "optB88-vdW": [8.7, 9.8, 10.5], "RPBE": [12.4, 12.8, 13.1], "range": [5.6, 4.6, 3.9], "range_without_RPBE": [1.9, 1.6, 1.3]}}}, "in_rev-vdW-DF2": {"apart": {"Ru(acac)2(CO)*": "Ru to 2 Ru; C to 1 Ru (×4); O to 1 Ru (×3); H to 1 Ru", "Ru(acac)2*": "Ru to 3 Ru; C to 1 Ru (×6); O to 1 Ru (×4)", "CO*": "C to 1 Ru"}, "along_the_path": {"before": {"eV_against_the_top_on_the_structures_mesh": -0.35, "parting_Ru1–C30_Å": 2.08, "bonded": "Ru to 3 Ru; C to 1 Ru (×4); O to 1 Ru (×2)"}, "top": {"eV_against_the_top_on_the_structures_mesh": 0.0, "parting_Ru1–C30_Å": 3.16, "bonded": "Ru to 3 Ru; C to 1 Ru (×3); O to 1 Ru (×2); C to 2 Ru"}, "after": {"eV_against_the_top_on_the_structures_mesh": -0.05, "parting_Ru1–C30_Å": 3.35, "bonded": "Ru to 3 Ru; C to 1 Ru (×3); O to 1 Ru (×2); C to 3 Ru"}}, "at_the_top": {"bonds_to_the_slab_Å": {"Ru1–Ru(s)": [2.34, 2.7, 2.87], "C8–Ru(s)": [2.26], "O15–Ru(s)": [2.09], "C22–Ru(s)": [2.26], "C24–Ru(s)": [2.2], "O29–Ru(s)": [2.05], "C30–Ru(s)": [1.93, 2.31]}, "own_bonds_Å": {"C2–C6": 1.5, "Ru1–O7": 2.04, "C6–O7": 1.28, "C6–C8": 1.45, "C8–C10": 1.45, "C10–C11": 1.51, "C10–O15": 1.31, "C16–C20": 1.5, "Ru1–O21": 2.05, "C20–O21": 1.29, "C20–C22": 1.44, "C22–C24": 1.49, "C24–C25": 1.52, "Ru1–O29": 2.03, "C24–O29": 1.43, "C30–O31": 1.18}, "bader_charge_e": -1.2, "bader_charges_e": {"Ru1": 0.8, "C2": 0.01, "C6": 0.77, "O7": -1.09, "C8": -0.15, "C10": 0.66, "C11": -0.01, "O15": -1.07, "C16": 0.01, "C20": 0.72, "O21": -1.08, "C22": -0.16, "C24": 0.34, "C25": 0.03, "O29": -0.96, "C30": 0.67, "O31": -1.09}, "work_function_eV": {"clean": 5.29, "with_it": 4.42}, "d_band_centre_of_the_bonded_atoms_when_clean_eV": -1.46, "largest_move_of_a_slab_atom_Å": 0.14, "wavenumbers_cm-1": "104i 47 53 57 69 82 91 100 115 125 154 161 165 168 182 191 198 208 212 230 246 247 252 280 287 303 308 335 348 373 399 420 440 443 496 517 532 547 554 570 607 656 748 774 821 825 878 915 934 958 980 983 984 990 999 1004 1043 1148 1163 1204 1265 1276 1324 1330 1337 1339 1343 1348 1373 1377 1404 1409 1412 1414 1418 1424 1426 1446 1780 2844 2896 2907 2917 2921 2965 2980 2982 2984 2989 3018 3020 3046 3052", "structure_Å": "Ru1 0.00 0.00 2.05; C2 0.47 -4.07 3.54; H3 1.09 -4.25 4.43; H4 0.57 -4.94 2.87; H5 -0.58 -3.97 3.84; C6 0.90 -2.81 2.85; O7 0.01 -1.88 2.85; C8 2.20 -2.58 2.27; H9 2.45 -1.51 2.24; C10 3.38 -3.42 2.33; C11 3.47 -4.77 2.99; H12 4.39 -5.28 2.66; H13 2.61 -5.42 2.81; H14 3.55 -4.61 4.08; O15 4.54 -2.85 2.09; C16 3.87 1.25 3.34; H17 4.55 1.94 2.82; H18 3.85 1.52 4.41; H19 4.25 0.23 3.25; C20 2.46 1.35 2.81; O21 1.67 0.41 3.17; C22 2.05 2.53 2.09; H23 2.77 3.36 2.24; C24 0.64 3.03 2.07; C25 0.27 4.01 3.17; H26 -0.76 4.38 3.02; H27 0.95 4.88 3.16; H28 0.33 3.52 4.15; O29 -0.34 2.00 2.01; C30 -3.11 -0.40 1.66; O31 -3.46 -0.22 2.78; Ru(s) -1.99 -0.78 0.14; Ru(s) -0.65 1.64 0.01; Ru(s) 0.78 -0.77 -0.02; Ru(s) 2.06 -3.10 0.08; Ru(s) 4.81 -3.10 0.04; Ru(s) 2.18 1.60 0.04; Ru(s) 0.71 3.93 0.06; Ru(s) -4.72 -0.78 0.05"}}, "notes": ["Whatever has over nine atoms other than H is in a wider cell than the rest. Each energy is taken against its own cell's clean slab."], "run_times": ["a search for a fragment's poses with the learned potential PET-MAD (131 atoms): 721 s on 16 vCPUs (AMD EPYC).", "a search for a step's saddles with the learned potential PET-MAD (131 atoms): 1,837 s on 16 vCPUs (AMD EPYC).", "rev-vdW-DF2 search for a saddle and its ends in our DFT code, with the learned potential PET-MAD choosing the steps, 2 runs (131 atoms): 1,396 to 1,709 s each on 16 vCPUs (AMD EPYC).", "rev-vdW-DF2 relaxation of a slab in our DFT code (100 atoms): 82 s on 16 vCPUs (AMD EPYC).", "rev-vdW-DF2 single point on a slab in our DFT code, with a search for lower electronic states, 3 runs (100 to 131 atoms): 43 to 1,062 s each on 16 vCPUs (AMD EPYC).", "r²SCAN+rVV10 single point on a slab in our DFT code, with a search for lower electronic states, 2 runs (100 to 131 atoms): 330 to 468 s each on 16 vCPUs (AMD EPYC).", "optB88-vdW single point on a slab in our DFT code, with a search for lower electronic states, 2 runs (100 to 131 atoms): 94 to 146 s each on 16 vCPUs (AMD EPYC).", "RPBE single point on a slab in our DFT code, with a search for lower electronic states, 2 runs (100 to 131 atoms): 73 to 110 s each on 16 vCPUs (AMD EPYC).", "searches for saddles and their ends with a learned potential, and not DFT (131 atoms): 35 s on one shared H100.", "rev-vdW-DF2 force constants of an adsorbate by finite differences in our DFT code, 6 runs (131 atoms): 1,058 to 1,793 s each on 16 vCPUs (AMD EPYC)."]}